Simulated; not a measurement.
{"formula": "Cd3Se2S", "space_group": "Cc", "property": "infrared spectrum", "method": {"name": "r²SCAN+rVV10, from the harmonic vibrations at Γ and the Born charges, with the response to a field in r²SCAN", "program": "dft", "known_error": "In our tests of r²SCAN on 200 measured infrared and Raman lines of 41 crystals, half of the frequencies were within 1.6% and nine in ten within 7%, soft ones worst, but no intensity was compared with a measurement."}, "notes": ["By symmetry, the optical modes are 16A′ + 17A″, seen in both Raman and infrared spectra.", "Only a few kinds of bond are examined in naming a mode's motion, so it may also stretch others.", "The lines are at their harmonic, transverse frequencies. Stability away from Γ wasn't calculated. Intensities are areas, averaged over directions and for a mole of the formula as it's written. A relative one has the largest as 100. Brackets give the direction of the field that is absorbed. Only the main shares of the kinetic energy are given.", "The remaining notes are on the crystal's structure and ground state.", "The gap in r²SCAN+rVV10 is typically 20 to 30% too narrow, by our tests."], "caution": "Some of these results are doubtful; see the notes after them.", "structure": {"cell": {"a": 7.366, "b": 12.766, "c": 7.362, "beta": 109.42}, "sites": [["Cd", "4a", 0, 0.0779, 0], ["Cd", "4a", 0.0025, 0.2439, 0.5121], ["Cd", "4a", 0.0154, 0.4163, 0.0131], ["Se", "4a", 0.3802, 0.084, 0.1332], ["Se", "4a", 0.3814, 0.2524, 0.6327], ["S", "4a", 0.3809, 0.4185, 0.1338]], "relaxed_in": "r²SCAN+rVV10", "starting_structure": "a calculated one from the Alexandria database"}, "values": {"infrared_active_lines": 33, "strongest_line_cm-1": 170, "its_intensity_km_per_mol": 237, "total_intensity_km_per_mol": 1245, "highest_polar_longitudinal_frequency_cm-1": 287, "lines": [{"frequency_cm-1": 33, "symmetry": "A″ (∥ b)", "relative_intensity": 0, "raman_active": true, "kinetic_energy": "Cd 69%, Se 27%"}, {"frequency_cm-1": 33, "symmetry": "A′ (⊥ b)", "relative_intensity": 0, "raman_active": true, "kinetic_energy": "Cd 70%, Se 26%"}, {"frequency_cm-1": 41, "symmetry": "A′ (⊥ b)", "relative_intensity": 0, "raman_active": true, "kinetic_energy": "Cd 71%, Se 27%"}, {"frequency_cm-1": 43, "symmetry": "A″ (∥ b)", "relative_intensity": 0, "raman_active": true, "kinetic_energy": "Cd 76%, Se 20%"}, {"frequency_cm-1": 48, "symmetry": "A″ (∥ b)", "relative_intensity": 0, "raman_active": true, "kinetic_energy": "Cd 77%, Se 19%"}, {"frequency_cm-1": 49, "symmetry": "A′ (⊥ b)", "relative_intensity": 0, "raman_active": true, "kinetic_energy": "Cd 79%"}, {"frequency_cm-1": 62, "symmetry": "A″ (∥ b)", "relative_intensity": 0, "raman_active": true, "kinetic_energy": "Cd 79%, Se 17%"}, {"frequency_cm-1": 63, "symmetry": "A′ (⊥ b)", "relative_intensity": 0, "raman_active": true, "kinetic_energy": "Cd 79%, Se 17%"}, {"frequency_cm-1": 64, "symmetry": "A″ (∥ b)", "relative_intensity": 0, "raman_active": true, "kinetic_energy": "Cd 81%, Se 15%"}, {"frequency_cm-1": 66, "symmetry": "A′ (⊥ b)", "relative_intensity": 0, "raman_active": true, "kinetic_energy": "Cd 83%"}, {"frequency_cm-1": 125, "symmetry": "A″ (∥ b)", "relative_intensity": 0, "raman_active": true, "kinetic_energy": "Cd 94%"}, {"frequency_cm-1": 126, "symmetry": "A′ (⊥ b)", "relative_intensity": 0, "raman_active": true, "kinetic_energy": "Cd 95%"}, {"frequency_cm-1": 128, "symmetry": "A″ (∥ b)", "relative_intensity": 0, "raman_active": true, "kinetic_energy": "Cd 91%"}, {"frequency_cm-1": 131, "symmetry": "A′ (⊥ b)", "relative_intensity": 0, "raman_active": true, "kinetic_energy": "Cd 95%"}, {"frequency_cm-1": 131, "symmetry": "A″ (∥ b)", "relative_intensity": 0, "raman_active": true, "kinetic_energy": "Cd 92%"}, {"frequency_cm-1": 170, "symmetry": "A′ (⊥ b)", "relative_intensity": 100, "raman_active": true, "kinetic_energy": "Se 65%, Cd 35%", "motion": "stretches Cd–Se"}, {"frequency_cm-1": 171, "symmetry": "A′ (⊥ b)", "relative_intensity": 100, "raman_active": true, "kinetic_energy": "Se 64%, Cd 36%", "motion": "stretches Cd–Se"}, {"frequency_cm-1": 172, "symmetry": "A″ (∥ b)", "relative_intensity": 99, "raman_active": true, "kinetic_energy": "Se 64%, Cd 36%", "motion": "stretches Cd–Se"}, {"frequency_cm-1": 176, "symmetry": "A″ (∥ b)", "relative_intensity": 1, "raman_active": true, "kinetic_energy": "Se 75%, Cd 25%", "motion": "stretches Cd–Se"}, {"frequency_cm-1": 177, "symmetry": "A′ (⊥ b)", "relative_intensity": 0, "raman_active": true, "kinetic_energy": "Se 77%, Cd 23%", "motion": "stretches Cd–Se"}, {"frequency_cm-1": 179, "symmetry": "A′ (⊥ b)", "relative_intensity": 6, "raman_active": true, "kinetic_energy": "Se 74%, Cd 25%", "motion": "stretches Cd–Se"}, {"frequency_cm-1": 179, "symmetry": "A″ (∥ b)", "relative_intensity": 3, "raman_active": true, "kinetic_energy": "Se 75%, Cd 25%", "motion": "stretches Cd–Se"}, {"frequency_cm-1": 185, "symmetry": "A′ (⊥ b)", "relative_intensity": 4, "raman_active": true, "kinetic_energy": "Se 74%, Cd 24%", "motion": "stretches Cd–Se"}, {"frequency_cm-1": 187, "symmetry": "A″ (∥ b)", "relative_intensity": 5, "raman_active": true, "kinetic_energy": "Se 77%, Cd 22%", "motion": "stretches Cd–Se"}, {"frequency_cm-1": 189, "symmetry": "A″ (∥ b)", "relative_intensity": 2, "raman_active": true, "kinetic_energy": "Se 79%, Cd 21%", "motion": "stretches Cd–Se"}, {"frequency_cm-1": 189, "symmetry": "A′ (⊥ b)", "relative_intensity": 4, "raman_active": true, "kinetic_energy": "Se 74%, Cd 24%", "motion": "stretches Cd–Se"}, {"frequency_cm-1": 192, "symmetry": "A″ (∥ b)", "relative_intensity": 0, "raman_active": true, "kinetic_energy": "Se 76%, Cd 23%", "motion": "stretches Cd–Se"}, {"frequency_cm-1": 257, "symmetry": "A′ (⊥ b)", "relative_intensity": 66, "raman_active": true, "kinetic_energy": "S 86%", "motion": "stretches Cd–S"}, {"frequency_cm-1": 264, "symmetry": "A″ (∥ b)", "relative_intensity": 49, "raman_active": true, "kinetic_energy": "S 88%", "motion": "stretches Cd–S"}, {"frequency_cm-1": 268, "symmetry": "A″ (∥ b)", "relative_intensity": 12, "raman_active": true, "kinetic_energy": "S 87%", "motion": "stretches Cd–S"}, {"frequency_cm-1": 268, "symmetry": "A′ (⊥ b)", "relative_intensity": 66, "raman_active": true, "kinetic_energy": "S 87%", "motion": "stretches Cd–S"}, {"frequency_cm-1": 274, "symmetry": "A′ (⊥ b)", "relative_intensity": 3, "raman_active": true, "kinetic_energy": "S 88%", "motion": "stretches Cd–S"}, {"frequency_cm-1": 279, "symmetry": "A″ (∥ b)", "relative_intensity": 3, "raman_active": true, "kinetic_energy": "S 92%", "motion": "stretches Cd–S"}]}, "ground_state": {"method": "r²SCAN+rVV10", "program": "dft", "energy_above_hull_meV_per_atom": 3, "magnetic_order": "none"}, "notes_on_the_results": {"notes": ["The second strongest line, at 171 cm⁻¹, is 100% as strong as the strongest, so a small error could make them change places.", "The Born charges, as means over directions and each element's atoms, are 2.22 for Cd, −2.14 for Se and −2.39 for S."]}, "run_times": {"this_property": ["r²SCAN+rVV10 finite-difference Γ-point phonons with their ground state (12 atoms, 80 k-points): 6.2 min on 16 vCPUs (AMD EPYC).", "r²SCAN DFPT permittivity and Born charges with their ground state (12 atoms, 80 k-points, 6×6×6 k-mesh for the density and further k-points of its own for the field's response): 3.9 min on 16 vCPUs (AMD EPYC).", "Together these used 2.7 vCPU-hours."]}}